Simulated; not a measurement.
{"formula": "UTe2Cl2", "space_group": "C2/m", "property": "electric field gradients and quadrupole couplings", "method": {"name": "r²SCAN+rVV10", "program": "dft", "known_error": "In our tests on 74 crystals, none a known magnet or with a U, 83 quadrupole couplings lay typically 10% from the measured ones, but small ones can be far off, and in four salts with nearly degenerate d orbitals Fe's Mössbauer splittings were mostly 1.6 to 3 times too large."}, "notes": ["The gradients are for atoms at rest. Vzz is the tensor's principal value of largest size. A coupling is the size of eQVzz/h, for the isotope's tabulated quadrupole moment Q (Stone, IAEA, INDC(NDS)-0833, 2021). A site's number counts its element's sites in the structure's order.", "Spin–orbit coupling is left out, which can move the gradients at and beside U and Te. In our tests it moved some heavy elements' by next to nothing, and Bi's in Bi₂Se₃ by over half.", "The gradients are those of the magnetic state, whose order, uneven filling of the orbitals or slight distortion can give a site a gradient or an asymmetry that the structure's symmetry forbids. Where it makes a site's atoms differ, the largest is given. An NQR line leaves out the hyperfine field of that order, which would split it.", "The remaining notes are on the crystal's structure and ground state.", "A partly filled 5f shell has several states in r²SCAN, and a calculation can end in one that is up to 0.1 eV per atom above the lowest, with another gap and another ranking of the magnetic orders.", "The ground state's moments on uranium are the spins alone, without the orbital moments that spin–orbit coupling brings. The real moments on uranium, and their order, may be quite different, or they may vanish.", "r²SCAN puts the filled 5f levels of uranium too high and the empty ones too low, so the real gap may be much wider than r²SCAN's, as it was by 1.5 to 2 eV in our tests of three dioxides.", "r²SCAN+rVV10 can choose the wrong magnetic order, or give one to a crystal that really has none."], "caution": "Some of these results are doubtful; see the notes after them.", "values": {"sites": {"U": {"Vzz_1e21_V_per_m2": null}, "Te1": {"Vzz_1e21_V_per_m2": 65.6, "asymmetry": 0.33}, "Te2": {"Vzz_1e21_V_per_m2": 66.6, "asymmetry": 0.32}, "Cl": {"Vzz_1e21_V_per_m2": 4.32, "asymmetry": 0.92, "Vzz_axis": "at 41° to its shortest bond (to U)", "isotope": "35Cl", "quadrupole_coupling_size_MHz": 8.53, "highest_NQR_line_MHz": 4.84}}}, "structure": {"cell": {"a": 7.054, "b": 13.586, "c": 7.265, "beta": 113.97}, "sites": [["U", "4g", 0, 0.1552, 0], ["Te", "4i", 0.1369, 0, 0.3592], ["Te", "4i", 0.3686, 0, 0.1384], ["Cl", "8j", 0.2086, 0.2171, 0.7617]], "relaxed_in": "r²SCAN+rVV10", "starting_structure": "a calculated one from the Alexandria database"}, "ground_state": {"method": "r²SCAN+rVV10", "program": "dft", "energy_above_hull_meV_per_atom": 54, "magnetic_order": "antiferromagnetic"}, "notes_on_the_results": {"notes": ["In 10²¹ V/m², Vzz comes out as +12.2 (asymmetry 0.98) at U. That isn't given as a value, since the f shell may be partly filled, and this calculation can't be relied on for which of its orbitals are filled.", "By Löwdin's projections, Cl's p orbital along the axis of Vzz holds 1.71 electrons, and the two across it 1.81 each on average. These counts move charge from anions to cations, so they compare only between sites with like neighbours, and to about 0.03 electron. In our tests an imbalance of under 0.2 electron followed the gradient poorly.", "Where the asymmetry is near 1, Vzz's sign and axis say little.", "The remaining notes are on the crystal's structure and ground state.", "Against the structure on which the magnetic orders were first compared, the lowest one's relaxation strains the crystal by up to 3.7% and shifts atoms by up to 0.09 Å."]}, "run_times": {"this_property": ["r²SCAN+rVV10 single point with electric field gradients (20 atoms, 192 k-points, spin-polarised): 4.1 min on 16 vCPUs (Intel Xeon).", "r²SCAN+rVV10 single point (20 atoms, 192 k-points, spin-polarised): 7.0 min on 16 vCPUs (Intel Xeon).", "Together these used 3.0 vCPU-hours."]}}